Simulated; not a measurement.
{"formula": "Cr2Si2O7", "space_group": "C2/m", "property": "magnetic ground state among collinear orders", "method": {"name": "r²SCAN+U (U = 1 eV on Cr)", "program": "dft", "known_error": "On oxides and halides with a U in our tests, it told rightly whether a magnet has a net moment or is an antiferromagnet in 158 of 184, missed measured ordered moments by 0.3 μB on average, and gave an order to 10 of 11 that really have none. Its competing phases and elements may have used any of our builds. Put on one zero, their energies agreed within 0.13 meV per atom in nine of ten, but about one magnetic run in fifty ended in another state."}, "notes": ["The moments are spins alone, and a site's is that within a sphere whose radius is about 0.4 of its atom's shortest bond.", "In our tests on oxides, the gap in r²SCAN with a U missed measured ones by 0.5 eV on average, and was about as often too wide as too narrow."], "caution": "Some of these results are doubtful; see the notes after them.", "values": {"magnetic_order": "antiferromagnetic", "kind_of_order_is_decided_in_this_method": true, "net_moment_μB_per_formula_unit": 0.0, "site_moments_μB": {"Cr": [2.46, -2.46]}, "list_of_orders": [{"order": "spins opposed in none of the Cr–Cr pairs at 3.05 Å, all at 3.27 Å and all at 4.62 Å", "energy_meV_per_magnetic_atom": -3.2}, {"order": "spins opposed in none of the Cr–Cr pairs at 3.05 Å, all at 3.27 Å and none at 4.62 Å", "energy_meV_per_magnetic_atom": -2.9}, {"order": "spins opposed in none of the Cr–Cr pairs at 3.05 Å, half at 3.27 Å and none at 4.62 Å", "energy_meV_per_magnetic_atom": -2.5}, {"order": "spins opposed in all of the Cr–Cr pairs at 3.05 Å, all at 3.27 Å and all at 4.62 Å", "energy_meV_per_magnetic_atom": -2.4}, {"order": "the ground state's order (spins opposed in all of the Cr–Cr pairs at 3.05 Å, all at 3.27 Å and none at 4.62 Å)", "energy_meV_per_magnetic_atom": -2.4}, {"order": "parallel spins", "energy_meV_per_magnetic_atom": 0}]}, "structure": {"cell": {"a": 6.175, "b": 8.244, "c": 4.623, "beta": 101.5}, "sites": [["Cr", "4g", 0, 0.3155, 0], ["Si", "4i", 0.232, 0, 0.4048], ["O", "2c", 0, 0, 0.5], ["O", "4i", 0.3988, 0, 0.7305], ["O", "8j", 0.2406, 0.1651, 0.2122]], "relaxed_in": "r²SCAN+U (U = 1 eV on Cr)", "starting_structure": "a calculated one from the Alexandria database"}, "ground_state": {"method": "r²SCAN+U", "program": "dft", "energy_above_hull_meV_per_atom": 86}, "notes_on_the_results": {"notes": ["By their coarse meshes of k-points, the list's energies can be several meV off.", "Spins are opposed in all of the Cr–Cr pairs at 3.04 Å and in all at 3.27 Å. The spins form alternating (110) layers, 1.8 to 3.1 Å apart.", "This is the lowest state found from 13 collinear starts. The list's distances and energies, per Cr, are from rougher runs with fewer k-points, on the structure relaxed from parallel spins. With the two compared states relaxed and with the full k-points, this state lies 2.8 meV per Cr below parallel spins. The order that is lowest in the list has no final run to set against this one, so the pattern of the opposed spins is in doubt. In rougher runs, whose k-points may differ, another magnetic order lies only 0.1 meV per Cr below the one that is given, and has a gap in r²SCAN+U that is about 0.3 eV narrower. The list leaves out further states, from −1.3 up."]}}